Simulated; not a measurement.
{"formula": "SrTiO3", "space_group": "Pm-3m", "property": "vacancy", "of": {"defect": "Ti vacancy", "charge": 0}, "method": {"name": "r²SCAN supercell, relaxed in a fixed cell", "program": "dft", "known_error": "In 25 pure metals the vacancy's energy was 0.3 eV from the measured one on average and up to 1.1 eV off, and five vacancies other than O's in compounds with a gap were 0.2 to 1.1 eV too low; no alloy or metallic compound was checked, and of magnetic compounds only two oxides, whose O vacancies were 0.3 and 0.9 eV too high."}, "notes": ["Those differ slightly, which adds to the error of any difference between the runs, and can by itself fail a check.", "It is in a supercell of 80 atoms that repeats every 11.1 Å.", "In the compound the chemical potential of Ti is at most its element's, and wherever it is lower, the vacancy costs less by as much.", "Only the neutral defect was calculated, though in a crystal with a gap a charged one may cost less.", "The remaining notes are on the crystal's structure and ground state.", "The gap in r²SCAN is typically 20 to 30% too narrow, by our tests."], "caution": "Some of these results are doubtful; see the notes after them.", "values": {"formation_energy_with_its_atom_put_in_its_element_eV": 14.41, "the_same_with_no_atom_moved_eV": 17.7, "element_as": "ω-Ti (space group P6/mmm, lower in r²SCAN than its usual form)", "change_of_net_moment_muB": 2.0}, "structure": {"cell": {"a": 3.907}, "sites": [["Sr", "1a", 0, 0, 0], ["Ti", "1b", 0.5, 0.5, 0.5], ["O", "3c", 0, 0.5, 0.5]], "relaxed_in": "r²SCAN", "starting_structure": "a measured one from the Crystallography Open Database"}, "ground_state": {"method": "r²SCAN", "program": "dft", "energy_above_hull_meV_per_atom": 0, "magnetic_order": "none"}, "notes_on_the_results": {"notes": ["Relaxing moves the nearest atoms: 6 O by between 0.59 Å inwards and 0.21 Å outwards. The distances that shorten by 0.4 Å or more, to under 3.6 Å, are 1 O–O from 2.76 to 1.23 Å, 2 O–O from 3.91 to 3.34 Å and 2 O–O from 3.91 to 3.47 Å.", "The crystal's gap in r²SCAN is 2.26 eV, and the vacancy leaves 2.0 empty states in it, about 0.5 eV above the valence band.", "Many real oxides, nitrides and halides trap a hole on one or two anions beside a cation's vacancy, and a functional without exact exchange tends to spread it. So such a vacancy's empty levels may lie much deeper in the gap, and nothing here shows that it is a shallow acceptor.", "One Ti lies 7.8 Å away, about as far as the supercell reaches, yet its bond to one O, which is 5.9 Å from the defect, goes from 2.01 to 2.11 Å. So the distortion may be that of the defect and its copies together, and a lone one's may differ. A learned potential (PET-OMat) gave DFT its first guess. It finds the crystal itself ready to distort, which may be its own error, so it didn't look for other minima, and one may be lower. Four further starting structures for DFT had a new bond or two between the vacancy's anions. One of those gave the lowest form. Also relaxed: the same site from a starting structure with bonded anions, 1.33 eV higher (its largest move is O's 1.15 Å, its shortest new contact is O–O at 1.46 Å and its highest filled level lies about 0.9 eV above the valence band); the same site from its first guess, 1.45 eV higher (its largest move is Sr's 0.18 Å); the same site from a starting structure with bonded anions, 2.20 eV higher (its largest move is O's 0.64 Å, its shortest new contact is O–O at 1.51 Å and its highest filled level lies about 1.2 eV above the valence band)."]}, "run_times": {"this_property": ["The learned potential PET-OMat, relaxations of a supercell with a vacancy (79 atoms, 1 defect position): 35 s on 16 vCPUs (Intel Xeon).", "r²SCAN relaxation in a fixed cell, 9 runs (2×2×2 k-mesh): from 16 s (79 atoms, 6 steps) to 99 s (79 atoms, spin-polarised, 9 steps) on 16 vCPUs (AMD EPYC), summing to 7.0 min.", "r²SCAN single point, 15 runs: from 22 s to 77 s (both of those: 79 atoms, 2×2×2 k-mesh, spin-polarised) on 16 vCPUs, summing to 9.1 min.", "r²SCAN single point, 2 runs (5 atoms): 4 s (256 k-points) and 6 s (128 k-points) on 4 vCPUs (Intel Xeon).", "r²SCAN single point, 3 runs (79 atoms, 2×2×2 k-mesh, spin-polarised): 86 s to 2.1 min each on 16 vCPUs (AMD EPYC), summing to 5.0 min.", "Together these used 5.8 vCPU-hours.", "Its runs, timed or not, include those on the perfect crystal, but not any shared ones behind its element's energy."]}}